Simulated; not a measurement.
{"formula": "Mn4GeS8", "space_group": "R-3m", "property": "electric field gradients and quadrupole couplings", "method": {"name": "r²SCAN", "program": "dft", "known_error": "In our tests on 74 crystals, none a known magnet or with a U, 83 quadrupole couplings lay typically 10% from the measured ones, but small ones can be far off, and in four salts with nearly degenerate d orbitals Fe's Mössbauer splittings were mostly 1.6 to 3 times too large."}, "notes": ["The gradients are for atoms at rest. Vzz is the tensor's principal value of largest size. A coupling is the size of eQVzz/h, for the isotope's tabulated quadrupole moment Q (Stone, IAEA, INDC(NDS)-0833, 2021). A site's number counts its element's sites in the structure's order.", "The gradients are those of the magnetic state, whose order, uneven filling of the orbitals or slight distortion can give a site a gradient or an asymmetry that the structure's symmetry forbids. Where it makes a site's atoms differ, the largest is given. An NQR line leaves out the hyperfine field of that order, which would split it.", "The remaining notes are on the crystal's structure and ground state.", "Without a U, r²SCAN can turn an insulating sulfide or selenide with moments into a metal, as r²SCAN did GaV₄S₈ in our tests, though most such metals had no gap in HSE06 either.", "r²SCAN can give a metal moments that are too large, or that the real one lacks, and can choose the wrong order."], "caution": "Some of these results are doubtful; see the notes after them.", "structure": {"cell": {"a": 6.942, "c": 17.855}, "sites": [["Mn", "3a", 0, 0, 0], ["Mn", "9e", 0.5, 0, 0], ["Ge", "3b", 0, 0, 0.5], ["S", "6c", 0, 0, 0.2615], ["S", "18h", 0.1615, 0.8385, 0.5908]], "relaxed_in": "r²SCAN", "starting_structure": "a calculated one from the Alexandria database"}, "values": {"sites": {"Mn1": {"Vzz_1e21_V_per_m2": -0.37, "asymmetry": 0.0, "Vzz_axis": "along c", "isotope": "55Mn", "quadrupole_coupling_size_MHz": 2.99, "highest_NQR_line_MHz": 0.898}, "Mn2": {"Vzz_1e21_V_per_m2": -0.53, "asymmetry": 0.13, "Vzz_axis": "at 52° to its shortest bond (to S)", "isotope": "55Mn", "quadrupole_coupling_size_MHz": 4.23, "highest_NQR_line_MHz": 1.26}, "Ge": {"Vzz_1e21_V_per_m2": -1.46, "asymmetry": 0.0, "isotope": "73Ge", "quadrupole_coupling_size_MHz": 6.92, "highest_NQR_line_MHz": 1.15}, "S1": {"Vzz_1e21_V_per_m2": -2.69, "asymmetry": 0.0, "isotope": "33S", "quadrupole_coupling_size_MHz": 4.51, "highest_NQR_line_MHz": 2.26}, "S2": {"Vzz_1e21_V_per_m2": 2.5, "asymmetry": 0.83, "isotope": "33S", "quadrupole_coupling_size_MHz": 4.19, "highest_NQR_line_MHz": 2.33}}}, "ground_state": {"method": "r²SCAN", "program": "dft", "energy_above_hull_meV_per_atom": 79, "magnetic_order": "ferromagnetic"}, "notes_on_the_results": {"notes": ["At Mn2, a coarser mesh of k-points changes the gradient by 7%.", "By Löwdin's projections, Mn1's d orbitals hold 5.38 electrons, and dxy + dx²−y² − (dxz + dyz)/2 − dz² is +0.02, with z along the axis of Vzz; Mn2's d orbitals hold 5.37 electrons, and dxy + dx²−y² − (dxz + dyz)/2 − dz² is −0.02, with z along the axis of Vzz. These counts move charge from anions to cations, so they compare only between sites with like neighbours, and to about 0.03 electron. A positive imbalance makes Vzz more positive, but uneven p orbitals, which aren't counted, often outweigh it.", "At Ge, S1 and S2, a coarser mesh of k-points may change the gradient by up to a quarter, or by 0.04 × 10²¹ V/m² where it is small.", "Where the asymmetry is near 1, Vzz's sign and axis say little.", "The remaining notes are on the crystal's structure and ground state.", "Another structure of this formula, one built by analogy in space group F222, lies 10 meV per atom below the crystal.", "The Mn ions lie on a symmetry axis and, by a rough count from the net moment, may have their d level partly filled, and no run started from a Jahn–Teller distortion that alternates from ion to ion. So r²SCAN could have missed a gap that needs such a distortion, or an order of the orbitals or charges."]}, "run_times": {"this_property": ["r²SCAN single point with electric field gradients, 2 runs (13 atoms, spin-polarised): 22 s (7×7×7 k-mesh) and 38 s (9×9×9 k-mesh) on 16 vCPUs (AMD EPYC).", "r²SCAN single point (13 atoms, 7×7×7 k-mesh, spin-polarised): 23 s on 16 vCPUs (AMD EPYC).", "Together these used 22 vCPU-minutes."]}}